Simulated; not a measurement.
{"formula": "La2HfO5", "space_group": "Pnma", "property": "lattice thermal conductivity", "of": {"temperature_K": 600}, "method": {"name": "the phonons' Boltzmann equation with three-phonon, four-phonon and isotope scattering, and wave-like tunnelling between branches, on forces from r²SCAN", "program": "The DFT code, phono3py 4.13 and FourPhonon 1.3, with our own scripts for the force constants", "known_error": "In our test of r²SCAN near 300 K on 7 crystals with such strongly damped phonons, it was typically a factor of 1.4 from the measured value, and mostly too low."}, "notes": ["The crystal is taken as perfectly ordered, and any mixing of its elements on one kind of site, as in a solid solution, would usually lower the conductivity, and greatly if their masses differ widely.", "The conductivity is a mean over directions, for the perfect lattice as it is at 0 K, whether or not that survives to this temperature.", "The force constants were fitted to the forces in 46 randomly displaced supercells, with Born charges found by perturbation theory with r²SCAN.", "The strongest bonds set the cubic forces' share, which says little of a loosely held atom.", "The carriers' medians are weighted by the heat that each mode carries, and that of the free path needn't be the product of the other two. These medians follow whichever modes still carry the heat, so more scattering can raise them.", "The carriers' speed along a direction is only its part that way, and the figures that name no direction are of the mean.", "Branches are counted from the lowest at each wavevector.", "The phonons' mesh has 165 wavevectors, and a listed mode's share of the heat is that of all its equivalent wavevectors together. The modes nearest Γ also stand for the longer waves that the mesh misses, so their shares, and those of the lowest frequencies, depend on the mesh.", "Tunnelling between branches is in the conductivity, and is left out of the shares of the heat and of the medians.", "The grains' walls are taken to scatter every phonon. The values by axis within one grain have the bulk crystal's tunnelling.", "An element's sites are numbered in the order in which the structure lists them.", "Wavevectors q are in the reciprocal axes of the conventional cell.", "The values leave out spin–orbit coupling.", "The remaining notes are on the crystal's structure and ground state.", "The gap in r²SCAN is typically 20 to 30% too narrow, by our tests."], "caution": "Some of these results are doubtful; see the notes after them.", "values": {"conductivity_W_per_m_K": 2.9, "conductivity_by_axis_W_per_m_K": {"a": 2.1, "b": 4.4, "c": 2.1}, "isotopically_pure_conductivity_W_per_m_K": 2.9, "conductivity_in_100_nm_grains_W_per_m_K": 2.2, "conductivity_by_axis_within_one_100_nm_grain_W_per_m_K": {"a": 1.6, "b": 3.4, "c": 1.5}, "frequency_below_which_heat_is_carried_in_100_nm_grains_cm-1": {"50%": 60, "90%": 177}, "percent_of_heat_by_the_lowest_three_branches_in_100_nm_grains": 51, "lattice_thermal_diffusivity_mm2_per_s": 1.2, "isochoric_heat_capacity_MJ_per_m3_K": 2.39, "heat_carriers": {"median_free_path_nm": 25, "median_speed_km_per_s": 2.5, "median_lifetime_ps": 10, "percent_of_heat_capacity_that_carries_half_the_heat": 0.55}, "heat_carriers_along_the_best_direction": {"median_speed_km_per_s": 2.2, "median_lifetime_ps": 6.2, "percent_of_heat_capacity_that_carries_half_the_heat": 0.63}, "heat_carriers_along_the_worst_direction": {"median_speed_km_per_s": 1.6, "median_lifetime_ps": 13, "percent_of_heat_capacity_that_carries_half_the_heat": 0.23}, "frequency_below_which_heat_is_carried_cm-1": {"50%": 47, "90%": 141}, "percent_of_heat_by_frequency_cm-1": {"0 to 50": 54, "50 to 100": 28, "100 to 150": 9, "150 to 200": 3, "200 to 250": 1, "250 to 300": 1, "over 300": 4}, "percent_of_heat_by_branch": {"1": 19, "2": 35, "3": 11, "4": 3, "5": 4, "6": 2, "7 to 96": 26}, "modes_that_carry_the_most_heat": [{"branch": 2, "at": "q = (0, 0, 1/3)", "equivalent_wavevectors": 2, "frequency_cm-1": 30, "speed_km_per_s": 3.0, "lifetime_ps": 72, "percent_of_heat": 6.4}, {"branch": 2, "at": "q = (0, 1/11, 0)", "equivalent_wavevectors": 2, "frequency_cm-1": 25, "speed_km_per_s": 3.2, "lifetime_ps": 80, "percent_of_heat": 6.4}, {"branch": 2, "at": "q = (1/5, 0, 1/3)", "equivalent_wavevectors": 4, "frequency_cm-1": 34, "speed_km_per_s": 2.9, "lifetime_ps": 33, "percent_of_heat": 4.1}, {"branch": 3, "at": "q = (0, 1/11, 0)", "equivalent_wavevectors": 2, "frequency_cm-1": 43, "speed_km_per_s": 5.1, "lifetime_ps": 17, "percent_of_heat": 3.5}, {"branch": 2, "at": "q = (1/5, 1/11, 0)", "equivalent_wavevectors": 4, "frequency_cm-1": 29, "speed_km_per_s": 3.0, "lifetime_ps": 30, "percent_of_heat": 3.4}, {"branch": 3, "at": "q = (1/5, 0, 0)", "equivalent_wavevectors": 2, "frequency_cm-1": 29, "speed_km_per_s": 4.6, "lifetime_ps": 26, "percent_of_heat": 3.0}, {"branch": 1, "at": "q = (1/5, 1/11, 0)", "equivalent_wavevectors": 4, "frequency_cm-1": 28, "speed_km_per_s": 2.8, "lifetime_ps": 30, "percent_of_heat": 2.9}, {"branch": 2, "at": "q = (1/5, 0, 0)", "equivalent_wavevectors": 2, "frequency_cm-1": 18, "speed_km_per_s": 3.0, "lifetime_ps": 50, "percent_of_heat": 2.3}], "heat_capacity_weighted_anharmonic_linewidth_percent_of_frequency": 5.2, "cubic_forces_at_classical_thermal_displacements_percent_of_harmonic": 20, "four_phonon_percent_of_heat_carrying_phonons_scattering": 8, "tunnelling_percent_of_conductivity": 20}, "structure": {"cell": {"a": 11.179, "b": 3.945, "c": 11.897}, "sites": [["La", "4c", 0.1101, 0.25, 0.2212], ["La", "4c", 0.1324, 0.25, 0.5629], ["Hf", "4c", 0.179, 0.25, 0.8821], ["O", "4c", 0.0118, 0.25, 0.8403], ["O", "4c", 0.2304, 0.25, 0.046], ["O", "4c", 0.2642, 0.25, 0.3857], ["O", "4c", 0.2632, 0.25, 0.7327], ["O", "4c", 0.4966, 0.25, 0.1023]], "relaxed_in": "r²SCAN", "starting_structure": "a calculated one from the Materials Project"}, "ground_state": {"method": "r²SCAN", "program": "dft", "energy_above_hull_meV_per_atom": 30, "magnetic_order": "none"}, "notes_on_the_results": {"notes": ["The conductivity would be 8% higher without four-phonon scattering, and 1% lower in the relaxation-time approximation.", "Our own correction for the longest sound waves, which phono3py's mesh samples poorly, gives 14% of the conductivity.", "Tunnelling isn't calculated again for the mean values without four-phonon scattering, with one isotope of each element and in grains, but is held at 0.57 W/(m K).", "By the fitted force constants, the lowest optical mode at Γ is 51 cm⁻¹, with 56% of its kinetic energy on Hf, 30% on La (30% on La1) and 14% on O; and the lowest mode of the waves that double the cell, at q = (0, 0, 1/2), is 35 cm⁻¹, moving the atoms mostly along a, with 48% of its kinetic energy on La (27% on La1 and 21% on La2), 37% on Hf and 15% on O. Under 40 cm⁻¹ the fit can be off by tens of cm⁻¹, and can hide a weak instability.", "At 600 K its phonons are strongly damped. Heat then also shifts their frequencies, which is left out, and can change the value by a third or more.", "A separate calculation of its harmonic spectrum, by frozen waves, found no imaginary mode at its own wavevectors."]}, "run_times": {"this_property": ["Drawing of randomly displaced supercells: 2 s on 4 vCPUs (Intel Xeon).", "r²SCAN single point, 40 runs: from 13 s (128 atoms, 1 k-point) to 65 s (160 atoms, 4 k-points) on 16 vCPUs (AMD EPYC), summing to 20 min.", "r²SCAN single point, 10 runs (96 atoms, 1 k-point): 23 to 33 s each on 4 vCPUs (AMD EPYC), summing to 4.7 min.", "r²SCAN DFPT permittivity and Born charges with their ground state (32 atoms, 20 k-points, further k-points of its own for the field's response): 39 s on 16 vCPUs (AMD EPYC).", "phono3py and FourPhonon, phonon Boltzmann transport with three-phonon scattering and randomly sampled four-phonon processes, after a fit of force constants to given forces (32 atoms, 165 three-phonon q-points): 6.6 min on 16 vCPUs (AMD EPYC).", "Together these used 7.6 vCPU-hours."]}}